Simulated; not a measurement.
{"material": "amorphous Si₂₉Ge₈Se₆₃", "family": "selector and phase-change alloys", "design": {"base": "Se", "second": "Ge", "second_percent": 8, "third": "Si", "third_percent": 29, "fourth": null, "fourth_percent": 0}, "nominal_atomic_percent": {"Ge": 8.0, "Se": 63.0, "Si": 29.0}, "method": "One cell of this glass, which learned potentials quenched from the melt and DFT then relaxed. One cell's values scatter about the glass's. The melts were cooled under a load, which was chosen to bring six trial glasses near their measured densities. So fast a quench leaves more disorder than a real glass has, and the composition may really crystallise or unmix. VASP then calculated the cells in r²SCAN+rVV10 at one k-point, without spin. A cell counts as relaxed if no force is over 0.15 eV/Å. A learned potential proposes how the ions follow a strain or a field, and directions in which it slides are pinned. That can leave one cell's modulus a fifth too high. The moduli are Voigt's averages, an upper bound. Neighbours are counted within 0.4 Å of the sum of their covalent radii but not across four-membered rings, and their means are over the atoms. The mean bond length averages each kind of bond's median. The formation energy is from the elements' crystals and molecules, whose runs had their own cutoff and k-meshes, with no correction. The electrons' responses are plain r²SCAN's. The spectrum is of independent electrons on a finer mesh, with the empty bands raised by HSE06's shift. Tauc's line is fitted where α is 100,000 to 400,000 per cm. The index is at 1550 nm, from that spectrum alone. The index leaves out the defects' absorption, below the Tauc gap or under 0.25 eV in r²SCAN. A nearly gapless cell's index can be a fifth from the others'.", "check_against_measurements": {"summary": "Against measurements on chalcogenide films and glasses, this method's mean error, and its root-mean-square error in a change, were: density 3% low and 4% (32 cases, and 1 with no value); Young's modulus 14% low and 20% (32 cases); index 7% high and 11% (18 cases); dielectric constant κ 4% high and 24% (8 cases, and 2 with no value); Tauc gap 22% low and 29% (27 cases). Over amorphous materials of all sorts, they were 1% high and 2% for 50 bond lengths, and 1% high and 13% for 53 coordination numbers. Between like materials the Tauc gap did no better than predicting no change. There were too few cases to judge dielectric constant κ. No formation energy or thermal conductivity was compared.", "properties": {"density": {"bar": "met", "least_change_taken_as_resolved": "10%"}, "Young's modulus": {"bar": "missed, with an error in a change of 20%, against a bar of 13% and 44% for predicting no change", "least_change_taken_as_resolved": "22%"}, "refractive index": {"bar": "missed, with an error in a change of 11%, against a bar of 3.5% and 22% for predicting no change", "least_change_taken_as_resolved": "13%"}, "mean bond length": {"bar": "missed, with an error in a change of 2.7% among films, against a bar of 2% and 22% for predicting no change", "least_change_taken_as_resolved": "4%"}, "mean coordination number": {"bar": "missed, with an error in a change of 13% (15% among films), against a bar of 10% and 69% for predicting no change", "least_change_taken_as_resolved": "17%"}}, "failed": {"Tauc gap, between like materials": "an error in a change of 29%, against a bar of 9% and 24% for predicting no change"}}, "atoms_in_the_cell": {"Ge": 8, "Se": 63, "Si": 29}, "density_g_per_cm3": 3.447, "youngs_modulus_gpa": 17.031, "mean_coordination": 2.74, "mean_bond_length_angstrom": 2.337, "formation_energy_ev_per_atom": -0.351, "static_dielectric_constant": 6.905, "refractive_index": 2.232, "tauc_gap_ev": 2.326, "bulk_modulus_gpa": 13.288, "shear_modulus_gpa": 6.62, "electronic_dielectric_constant": 4.998, "hse06_gap_between_levels_at_gamma_ev": 1.846, "failures": [], "structure_from_the_learned_potential": {"cubic_cell_side_angstrom": 14.473, "positions_angstrom": {"Ge": [[3.341, 12.704, 1.817], [0.048, 11.486, 3.054], [12.837, 0.316, 13.638], [1.294, 10.821, 13.931], [7.326, 10.168, 8.029], [10.452, 12.612, 6.981], [5.127, 12.267, 11.368], [9.994, 12.885, 4.186]], "Se": [[7.947, 12.725, 7.557], [5.633, 2.523, 2.538], [10.644, 12.021, 10.036], [4.964, 10.673, 7.69], [3.785, 5.239, 0.686], [6.247, 7.229, 6.547], [14.446, 10.326, 5.215], [3.723, 10.514, 13.002], [12.323, 1.063, 11.056], [13.046, 9.526, 1.931], [7.281, 10.846, 10.625], [0.814, 7.144, 3.294], [1.391, 13.997, 11.9], [14.244, 2.375, 13.804], [0.828, 6.473, 9.712], [4.21, 7.754, 10.74], [9.4, 5.322, 5.676], [2.147, 10.49, 1.828], [3.688, 5.404, 4.278], [4.322, 1.62, 9.821], [9.4, 9.742, 0.865], [1.11, 13.857, 0.89], [12.89, 4.268, 2.477], [10.895, 0.466, 7.678], [9.842, 13.034, 13.369], [8.711, 1.78, 4.805], [8.842, 4.397, 1.129], [2.221, 13.39, 4.172], [11.703, 12.711, 2.038], [1.497, 10.296, 10.011], [13.518, 0.834, 3.947], [0.654, 2.13, 9.05], [8.915, 7.27, 12.894], [1.096, 8.215, 13.231], [7.846, 0.177, 10.664], [5.74, 4.074, 12.012], [2.256, 4.197, 11.962], [3.928, 4.898, 8.56], [3.754, 1.529, 14.064], [5.673, 14.285, 5.06], [6.025, 3.496, 6.228], [10.398, 3.772, 12.536], [1.866, 2.59, 2.731], [6.111, 12.79, 13.548], [12.409, 6.389, 11.544], [2.958, 13.56, 7.752], [12.673, 8.884, 8.516], [10.07, 10.418, 4.352], [13.894, 13.025, 9.08], [12.034, 9.847, 12.831], [2.829, 2.205, 6.18], [11.709, 6.672, 0.471], [14.46, 4.248, 5.594], [7.488, 1.483, 14.074], [11.013, 1.383, 0.929], [8.847, 3.373, 8.544], [6.742, 6.287, 2.843], [8.206, 13.455, 2.464], [9.523, 7.103, 9.089], [2.553, 7.95, 7.053], [4.48, 9.128, 4.222], [12.116, 7.242, 4.855], [12.233, 5.041, 8.228]], "Si": [[9.961, 5.542, 13.961], [1.044, 0.516, 2.946], [13.646, 5.742, 4.06], [1.574, 1.033, 13.65], [13.713, 8.599, 4.004], [2.669, 1.305, 8.299], [14.442, 0.382, 10.317], [2.942, 6.895, 9.021], [14.44, 8.609, 9.897], [9.9, 13.779, 1.046], [9.993, 5.223, 7.873], [5.055, 4.748, 2.583], [8.288, 3.451, 6.333], [14.285, 2.991, 3.722], [3.957, 3.765, 13.426], [11.808, 13.904, 9.42], [3.546, 0.101, 5.79], [4.004, 3.783, 10.542], [5.316, 7.013, 4.454], [10.959, 10.487, 2.312], [10.609, 8.403, 13.935], [4.595, 8.82, 6.489], [11.772, 6.938, 9.384], [8.432, 12.633, 9.794], [13.524, 8.33, 11.978], [2.623, 9.108, 11.599], [7.85, 14.057, 12.877], [6.433, 1.97, 4.631], [9.411, 2.671, 14.261]]}}, "structure_relaxed_by_dft": {"cubic_cell_side_angstrom": 14.532, "positions_angstrom": {"Ge": [[3.312, 12.93, 0.714], [0.51, 11.589, 2.936], [12.879, 0.487, 13.454], [1.79, 11.429, 13.826], [7.243, 10.081, 8.164], [10.206, 13.112, 6.762], [5.019, 12.158, 11.525], [10.818, 13.339, 4.266]], "Se": [[7.924, 12.6, 7.762], [5.527, 2.384, 2.649], [10.544, 11.938, 10.419], [4.905, 10.683, 7.662], [3.97, 5.212, 0.598], [6.203, 7.24, 6.55], [0.585, 10.249, 5.057], [3.94, 10.231, 12.973], [12.104, 1.206, 11.183], [13.473, 9.637, 1.85], [7.141, 10.717, 10.741], [0.8, 6.957, 3.067], [1.026, 14.168, 11.963], [14.258, 2.619, 13.893], [0.743, 6.405, 9.537], [4.18, 7.672, 10.62], [9.386, 5.513, 5.73], [2.443, 10.683, 1.644], [3.651, 5.365, 4.234], [4.044, 1.529, 9.871], [9.76, 9.723, 1.187], [0.929, 14.084, 0.953], [12.682, 4.177, 2.877], [10.622, 0.624, 8.071], [9.76, 13.063, 13.513], [8.695, 1.931, 4.87], [8.857, 4.363, 1.227], [2.793, 13.768, 3.866], [12.151, 12.775, 1.485], [1.493, 10.206, 10.079], [13.859, 0.812, 4.264], [0.357, 2.095, 9.009], [9.007, 7.379, 13.203], [1.181, 7.845, 13.162], [7.667, 14.522, 10.792], [5.69, 3.877, 11.935], [2.231, 4.306, 11.984], [3.829, 4.799, 8.52], [3.59, 1.535, 14.116], [5.752, 14.509, 5.607], [5.982, 3.696, 6.192], [10.257, 3.839, 12.626], [1.748, 2.828, 2.717], [6.106, 12.672, 13.699], [12.501, 6.298, 11.587], [2.67, 13.625, 7.682], [12.653, 8.942, 8.686], [10.913, 10.843, 4.461], [13.758, 13.04, 9.078], [12.246, 9.743, 12.991], [2.761, 2.303, 6.282], [11.845, 6.548, 0.546], [0.076, 4.394, 5.74], [7.428, 1.458, 14.197], [11.065, 1.424, 0.823], [8.707, 3.548, 8.569], [6.738, 6.191, 2.893], [8.697, 13.522, 2.762], [9.506, 7.191, 9.251], [2.522, 7.902, 6.985], [4.455, 9.078, 4.171], [12.402, 7.503, 4.922], [12.16, 5.118, 8.247]], "Si": [[9.988, 5.548, 14.146], [1.225, 0.652, 3.002], [13.698, 5.789, 4.16], [1.358, 1.145, 13.739], [14.079, 8.664, 3.89], [2.386, 1.285, 8.322], [14.039, 0.438, 10.361], [2.884, 6.824, 8.952], [14.478, 8.549, 9.964], [10.129, 13.803, 1.094], [9.925, 5.358, 7.942], [5.049, 4.641, 2.588], [8.234, 3.636, 6.336], [14.336, 3.022, 3.94], [3.921, 3.709, 13.401], [11.505, 13.193, 8.742], [3.467, 0.201, 5.839], [3.887, 3.72, 10.524], [5.278, 6.969, 4.448], [11.473, 10.724, 2.305], [10.817, 8.397, 14.195], [4.55, 8.83, 6.452], [11.764, 6.975, 9.504], [8.396, 12.498, 10.008], [13.696, 8.191, 12.096], [2.595, 8.95, 11.655], [7.766, 14.047, 13.029], [6.398, 2.004, 4.756], [9.365, 2.644, 14.359]]}}, "run_times": ["melt and quench on a learned NEP in LAMMPS, and an anneal on PET-MAD-S 1.6, 6 runs (100 atoms): 942 to 972 s each on 4 vCPUs (AMD EPYC).", "r²SCAN+rVV10 relaxation in VASP, 6 runs (100 atoms): 498 to 2,041 s each on 16 vCPUs (AMD EPYC, Intel Xeon).", "r²SCAN response to a field in VASP, 4 runs (100 atoms): 1,126 to 1,558 s each on 16 vCPUs (AMD EPYC, Intel Xeon).", "r²SCAN+rVV10 force constants in VASP, 4 runs (100 atoms): 543 to 1,354 s each on 16 vCPUs (AMD EPYC).", "r²SCAN+rVV10 elastic constants in VASP, 6 runs (100 atoms): 1,027 to 1,638 s each on 16 vCPUs (AMD EPYC, Intel Xeon).", "HSE06 levels in VASP, 4 runs (100 atoms): 160 to 232 s each on 16 vCPUs (AMD EPYC, Intel Xeon).", "r²SCAN optical spectrum in VASP, 4 runs (100 atoms): 464 to 737 s each on 16 vCPUs (AMD EPYC, Intel Xeon)."]}